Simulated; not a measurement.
{"property": "XPS core-level shifts at a defect", "host": "wurtzite AlN", "formula": "AlN", "space_group": "P6_3mc", "defect": "Be on a site of Al next to Zr on a site of Al", "symbol": "Be_Al–Zr_Al(0)", "charge": 0, "series": ["Core-level shifts of Be in wurtzite AlN", "Core-level shifts of Zr in wurtzite AlN", "Core-level shifts of the host's atoms around a guest on a site of Al next to Zr on a site of Al in wurtzite AlN"], "method": "Every value is calculated by DFT, and not measured, in the plane-wave PAW program VASP 6.6.1. The cell has 160 sites, on a lattice from r²SCAN in our DFT code, with one mean-value k-point, a cutoff of 410 eV and the PAW files Al_GW, Be_GW, N and Zr_sv. The start is the lowest state of this charge in an earlier search of many sites, shapes and spins, in r²SCAN and HSE06. Its relaxation is in the meta-GGA r²SCAN, as a closed shell. That state's bonds, charges and core levels are used to choose at most three atoms, within 5.5 Å of the defect. On that structure, r²SCAN, the screened hybrid HSE06 and the GGA PBEsol give each one's binding energy as the difference of two total energies (ΔSCF), without and with a whole core hole. Its electron leaves the cell, the valence electrons relax, and the atoms and the other core electrons are held. The hole has no spin, and there is no spin–orbit coupling. Such an energy holds a constant of the PAW file, so only its shift is given, from a reference in the same supercell. Our own code aligns each cell with the perfect one by its far atoms' core levels, and takes out the potential of a charged defect's images, as Kumagai and Oba's point charges (Phys. Rev. B 89, 195205) in the crystal's calculated static permittivity. Bader charges are from critic2, with the smooth valence density summed in the whole density's basins, so they can differ from all-electron ones. The warm-ups start from neutral atoms' density, which in a charged cell draws a harmless warning from VASP's mixer (BRMIX).", "definitions": "A positive shift is to a higher binding energy. It's that between two peaks of one sample, with one Fermi level, in the limit of few defects. A defect that moves the Fermi level also moves all the peaks together, which isn't counted. A charged defect's own potential is counted, with no screening by free carriers or by a nearby defect of the other sign. The initial-state part is from the Kohn–Sham core level in the ground state, and the screening part is the rest, which is negative where the electrons screen the hole better than at the reference. The final state is the one that an SCF with a closed shell reached, and there are no satellites, widths or intensities. Few atoms lie beside a dilute defect, so a shift doesn't show that its peak could be seen. A small v is a vacancy.", "lab_check": "This method missed its lab check, whose mark was a mean miss of 25%. On 36 shifts of a host's atom with one or two known bonds changed, r²SCAN's mean miss was 0.63 eV, or 56% of the measured shifts' mean size (59% in HSE06 and 52% in PBEsol). Of the 34 that were measured at 0.3 eV or more, it gave 33 the right sign and 1 almost no shift, but it gave the smaller shift of Si–H in silicon the wrong sign. All are lines of O, C, Si, Ge or As, so no metal's line was checked, and none was measured at a lone defect in a bulk crystal. They are of the same bond at a surface, at an interface or in a film, where its strain, screening and charge differ. Our shift was too large in 13 of the 14 where our defect was charged (mostly O–H), and too small in 15 of the 22 where it was neutral. On 6 shifts between two forms of a guest, mostly in heavily doped or implanted samples, r²SCAN's mean miss was 2.55 eV (89%), with every sign right. Most of that miss is from two shifts in SiO₂ between forms of opposite charge, which it made about 2.5 times too large.", "known_error": "In our tests in r²SCAN, a cell about twice as large moved 35 shifts at 16 charged defects by a mean 0.02 eV (1.5% of their mean size) and at most 0.08, and 12 shifts at 6 neutral ones by a mean 0.04 eV (6%) and at most 0.15, at a deep defect in silicon. A cutoff of 600 eV with harder PAW files for the light elements moved 20 shifts by a mean 0.01 eV (0.7%). Like atoms' core levels in the perfect cells differ by up to 0.04 eV, and mostly by under 0.01, so a shift of under 0.1 eV means little. Searching 61 defects again, with three times the random moves, found a lower state at 7 of their 183 stable charges (4%).", "notes": ["For Be 1s, r²SCAN's initial-state shifts are rough, and so are its screening parts. The whole shifts aren't affected."], "lines": [{"line": "Be 1s", "atom": "Be1", "which": "the defect's own Be", "neighbours_in_r²SCAN": "4 N at 1.78 to 1.92 Å", "Bader_charge_in_r²SCAN_e": 1.7, "against": "the line of Be_Al(-1) in the same crystal", "shift_eV": {"r²SCAN": 0.63, "HSE06": 0.64, "PBEsol": 0.61}, "agreement_between_methods": "The three methods agree on the sign. They span 0.03 eV, or 5% of their mean size.", "parts_in_r²SCAN_eV": {"screening": 0.0}, "alignment_and_images_included_in_r²SCAN_eV": 0.5, "reference_sites_in_r²SCAN": [{"neighbours": "4 N at 1.83 to 1.84 Å", "Bader_charge_e": 1.7}]}, {"line": "Zr 3d", "atom": "Zr2", "which": "the defect's own Zr", "neighbours_in_r²SCAN": "5 N at 2.01 to 2.75 Å", "Bader_charge_in_r²SCAN_e": 2.27, "against": "the line of Zr_Al(+1) in the same crystal", "shift_eV": {"r²SCAN": -0.62, "HSE06": -0.62, "PBEsol": -0.6}, "agreement_between_methods": "The three methods agree on the sign. They span 0.02 eV, or 3% of their mean size.", "parts_in_r²SCAN_eV": {"initial_state": -0.6, "screening": -0.02}, "alignment_and_images_included_in_r²SCAN_eV": -0.47, "reference_sites_in_r²SCAN": [{"neighbours": "5 N at 2.04 to 2.91 Å", "Bader_charge_e": 2.26}]}, {"line": "N 1s", "atom": "N5", "which": "the N whose bonds the defect changes most, or one of several such, which is on or near a site of its own, 1.8 Å from the nearest part of the defect", "neighbours_in_r²SCAN": "1 Be at 1.84 Å, 2 Al at 1.87 Å and 1 Zr at 2.01 Å", "Bader_charge_in_r²SCAN_e": -2.15, "against": "the line of N in the perfect crystal", "shift_eV": {"r²SCAN": -0.41, "HSE06": -0.39, "PBEsol": -0.36}, "agreement_between_methods": "The three methods agree on the sign. They span 0.05 eV, or 13% of their mean size.", "parts_in_r²SCAN_eV": {"initial_state": -0.13, "screening": -0.28}, "alignment_and_images_included_in_r²SCAN_eV": 0.03, "reference_sites_in_r²SCAN": [{"neighbours": "4 Al at 1.89 to 1.90 Å", "Bader_charge_e": -2.4}]}], "structure_in_r²SCAN": {"shape": "One Be lies on a 4-fold site of Al, with 4 N at 1.78 to 1.92 Å. One Zr lies on a 4-fold site of Al, with 5 N at 2.01 to 2.75 Å. Those two atoms are 2.97 Å apart.", "largest_force_eV_per_Å": 0.03, "triplet_above_the_closed_shell_at_this_structure_and_k_point_eV": 4.76, "nearest_and_most_shifted_atoms": {"columns": "atom, x, y and z (Å from the defect's middle), Bader charge (e), and initial-state shift (eV; Al 2p, Be 1s, N 1s and Zr 3d) from its own site in the perfect crystal, or for one of the defect's own atoms from its reference", "rows": ["Be1 0.001 0.929 -1.156 +1.70 +0.63", "Zr2 0.000 -0.929 1.156 +2.27 -0.60", "N3 1.509 1.703 -1.709 -2.40 -0.46", "N4 -1.508 1.703 -1.710 -2.40 -0.46", "N5 0.000 1.020 0.679 -2.15 -0.13", "N6 0.000 -0.942 -1.595 -2.37 +0.14", "N7 -1.714 -1.952 0.700 -2.20 +0.20", "N8 1.714 -1.952 0.701 -2.20 +0.20", "N9 0.001 -0.967 3.271 -2.23 +0.40", "Al10 1.536 1.714 -3.587 +2.40 -0.20", "Al11 -1.535 1.714 -3.588 +2.40 -0.20", "Al12 -1.538 3.491 -1.147 +2.40 -0.19", "Al13 1.540 3.491 -1.145 +2.40 -0.18", "Al14 -1.595 -1.880 -1.208 +2.40 +0.00", "Al15 1.595 -1.880 -1.207 +2.40 +0.00", "Al16 0.001 -0.940 -3.539 +2.39 +0.15"]}, "references": {"Be_Al(-1)": "One Be lies on a 4-fold site of Al, with 4 N at 1.83 to 1.84 Å.", "Zr_Al(+1)": "One Zr lies on a 4-fold site of Al, with 5 N at 2.04 to 2.91 Å."}, "primitive_cell_Å": ["3.1071 0.0000 0.0000", "-1.5536 2.6908 0.0000", "0.0000 0.0000 4.9789"], "supercell_matrix": [[-4, 0, 0], [1, -2, 2], [2, 5, 0]], "nearest_image_Å": 12.4}, "run_times": ["r²SCAN relaxation in VASP, with core levels and a triplet's single point, 3 runs (160 atoms): 414 to 482 s each on 16 vCPUs (AMD EPYC, Intel Xeon).", "r²SCAN relaxation of the perfect cell in VASP, with core levels (160 atoms): 205 s on 16 vCPUs (AMD EPYC).", "r²SCAN single point in VASP, and its Bader charges in critic2, 4 runs (160 atoms): 245 to 406 s each on 16 vCPUs (AMD EPYC).", "r²SCAN single points without a core hole and with each, in VASP, from a semilocal warm-up, 4 runs (160 atoms): 277 to 989 s each on 16 vCPUs (AMD EPYC).", "HSE06 single point without a core hole, in VASP, from a semilocal warm-up, 4 runs (160 atoms): 310 to 627 s each on 16 vCPUs (AMD EPYC, Intel Xeon).", "HSE06 single point with a core hole, in VASP, from a semilocal warm-up, 6 runs (160 atoms): 400 to 587 s each on 16 vCPUs (AMD EPYC).", "PBEsol single points without a core hole and with each, in VASP, from a semilocal warm-up, 4 runs (160 atoms): 100 to 324 s each on 16 vCPUs (AMD EPYC, Intel Xeon).", "PBEsol single point without a core hole, in VASP, from a semilocal warm-up (160 atoms): 59 s on 16 vCPUs (Intel Xeon)."]}